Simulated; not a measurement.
{"formula": "AgIn5", "space_group": "P4/mmm", "property": "Bader charges", "method": {"name": "r²SCAN, with Bader's analysis of the density", "program": "our DFT code", "known_error": "In our tests on over 100 crystals, our DFT code's and VASP's mean charges of an element differed by 0.01 e in the median, and by about 0.3 e at most, in perchlorates, where our DFT code's match a calculation with all the electrons."}, "notes": ["Sites are numbered by element in the order of the structure's list, and are given only where an element's atoms differ by 0.05 e or more.", "A Bader charge is not an oxidation state: in a salt it's usually smaller, and in an alloy it also counts how the atoms share the space.", "Our own script averages the atoms' charges, and gives any maximum of the density on a bond between two like atoms of a non-metal or metalloid to those atoms.", "Electrons between the atoms, as in an electride, count as an atom's unless the density has a maximum there."], "structure": {"cell": {"a": 3.277, "c": 13.568}, "sites": [["Ag", "1a", 0, 0, 0], ["In", "1d", 0.5, 0.5, 0.5], ["In", "2g", 0, 0, 0.3215], ["In", "2h", 0.5, 0.5, 0.142]], "relaxed_in": "r²SCAN", "starting_structure": "a calculated one from the Alexandria database"}, "values": {"mean_charges_e": {"Ag": -0.29, "In": 0.06}, "charges_of_unlike_sites_e": {"In1": -0.01, "In2": 0.01, "In3": 0.14}, "mean_basin_volumes_Å3": {"Ag": 20.8, "In": 25.0}}, "ground_state": {"method": "r²SCAN", "program": "our DFT code", "energy_above_hull_meV_per_atom": 47, "magnetic_order": "none"}, "run_times": {"this_property": ["Our DFT code, r²SCAN single point with Bader charges (6 atoms, 676 k-points): 11 s on 4 vCPUs (AMD EPYC)."]}}